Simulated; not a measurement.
{"formula": "FeCo6Al5", "space_group": "Cmmm", "property": "magnetic moments under pressure", "method": {"name": "r²SCAN, from cells of slightly less and more volume with the shape and atoms relaxed, at 0 K", "program": "dft", "known_error": "In our tests of r²SCAN on three strongly magnetic metals, the net moment's fall with pressure was within 12% of the measured one in two of them, but three times too small in YFe₂, and in 29 crystals whose d ln m/d ln V was 1 or more, another meta-GGA found no magnetic order in half, and typically differed by a factor of two in the rest."}, "notes": ["The remaining notes are on the crystal's structure and ground state.", "r²SCAN puts the magnetic metals Cr, Fe and Co too low in energy beside many of their compounds, so one that has been made can seem unstable, most of all where that element is among its competing phases.", "r²SCAN can give a metal moments that are too large, or that the real one lacks, and can choose the wrong order."], "values": {"log_moment_slope_with_log_volume": 1.44, "hydrostatic_bulk_modulus_GPa": 180}, "structure": {"cell": {"a": 4.038, "b": 12.133, "c": 5.589}, "sites": [["Fe", "2a", 0, 0, 0], ["Co", "4l", 0, 0.5, 0.2484], ["Co", "8n", 0, 0.1655, 0.2492], ["Al", "2d", 0, 0, 0.5], ["Al", "4i", 0, 0.3335, 0], ["Al", "4j", 0, 0.3322, 0.5]], "relaxed_in": "r²SCAN", "starting_structure": "a calculated one from the Alexandria database"}, "ground_state": {"method": "r²SCAN", "program": "dft", "energy_above_hull_meV_per_atom": 31, "magnetic_order": "antiferromagnetic"}, "notes_on_the_results": {"notes": ["With 2% less and more volume (steps of 0.02 in ln V), and the shape and atoms relaxed, in the same magnetic order, the pressure changes by +3.77 and −3.42 GPa, which is a bulk modulus of 180 GPa. Each 1% of volume changes a by 0.35%, b by 0.35% and c by 0.29%.", "The integral of the spin density's size, which is 0.78 μB per atom, changes by −2.82% when squeezed and by +2.94% when stretched, so d ln m/d ln V is 1.44."]}, "run_times": {"this_property": ["r²SCAN relaxation in a fixed cell, 6 runs (24 atoms, 324 k-points, spin-polarised): from 46 s (1 step) to 1.7 min (3 steps) on 16 vCPUs (AMD EPYC), summing to 7.2 min."]}}